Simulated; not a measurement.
{"material": "amorphous Al₀.₉Si₀.₁O₁.₅₅ on monolayer WS₂", "family": "amorphous insulators on monolayer channels", "design": {"channel": "WS2", "host": "Al", "guest": "Si", "share": 0.1, "nitrogen": 0}, "what": "one periodic stack of amorphous Al₀.₉Si₀.₁O₁.₅₅ and monolayer WS₂, with two interfaces", "formula": "Al48W12H8O86S24Si5", "method": "A stack is periodic, with one perfect trigonal prismatic sheet of 12 formula units between the two faces of a film of the insulator. The film was melted and quenched alone by the learned potential PET-MAD, with every mass set to 25 u, and four hydrogens on each face, which extra anions balance (two H₂O in an oxide). Restraints kept it within 21 Å, the anions apart, and each hydrogen on an anion near its face. That potential, with D3's dispersion, laid the sheet on the film and set the stack's height. Then r²SCAN+rVV10 relaxed its atoms for up to about eight steps at Γ, and r²SCAN at one other k-point lined up the sheet and the film's middle by the potentials at their atoms. The insulator's edges are medians over 6 cells of the glass alone, which PET-MAD quenched and r²SCAN relaxed. They are from PBE0 with 1/ε∞ of exact exchange, in one snapshot of PET-MAD's zero-point and 300 K vibrations. The sheet is cut from the 2H crystal, as r²SCAN+rVV10 relaxes that. Its edges are the free sheet's in HSE06, each moved as spin–orbit coupling moves r²SCAN's. The code is our DFT code, but for the crystal, the spin–orbit shifts and the glass's ε∞, which are VASP's.", "check_against_measurements": {"summary": "This method failed its check, against 20 barriers for holes by photoemission on MoS₂ and WS₂ of one or more layers. A change of insulator was 1.31 eV off (root mean square), where 0.5 was allowed and predicting no change gives 1.28. The values were 1.0 eV off, and the worst, one each of TiO₂ and ZnO, 2.5 eV. Three changes of channel on silica were 0.95 eV off, against 0.57. Six conduction edges by internal photoemission were from 0.4 eV too low to 1.4 eV too high. These figures are from before hydrogen was tethered to the anions in the melt. The channel's gap, which the barrier for electrons subtracts, is unchecked, as are the density, the permittivity and the bonds.", "properties": {}}, "caveats": ["The barriers rest on the dipoles of the film's faces, which the potential and the assumed amount of hydrogen set, and the standard errors leave that out. The potential feels no long-range field, and nothing keeps a film unpolarised. So a stack's barriers are for the film's middle, between faces whose own can differ by 2 eV. An insulator that is grown on a sheet may meet it quite differently, and its screening of the sheet's gap isn't included.", "A stack has a gap if r²SCAN gives it over 0.3 eV at its one k-point. The others are averaged in, and the mean is unsound if they are the majority.", "By our own rule, a cell is partly crystallised if its cations' strongest Bragg peak is over half a perfect crystal's. Glassy ones have 0.15 to 0.4 of it, and some lie between.", "The hybrid's gaps of these glasses can miss those of real films by about 2 eV either way. Silica's is 9.9 eV against a measured 8.9 (Afanas'ev and Stesmans, 2000).", "The quick quench leaves defects in some films, such as molecules of water, or silicon with under four anions."], "against_photoemission": "This very pair wasn't compared. In the check's Al₂O₃ on monolayer WS₂, the barrier for holes is 0.32 eV above one group's measured value. This design may miss by another amount.", "this_stack": {"electron_barrier_ev": 0.964, "hole_barrier_ev": 4.448, "r2scan_gap_at_one_k_point_ev": 2.447}, "mean_of_all_stacks": {"electron_barrier_ev": 1.955, "hole_barrier_ev": 3.457, "percent_with_a_gap": 93.75}, "partly_crystallised": false, "strongest_bragg_peak_of_the_cations": 0.201, "closest_pair_across_without_hydrogen": {"atoms": "S–O", "angstrom": 2.81}, "hydrogens_on_no_anion": 0, "oxygens_with_two_or_more_hydrogens": 1, "silicons_with_under_four_anions": 0, "quench_ps": 13.8, "structure_from_learned_potential": {"lattice_angstrom": [[10.97, 0.0, 0.0], [-5.485, 9.5, 0.0], [0.0, 0.0, 26.698]], "sites_fractional": [["W", 0.1681, 0.6667, 0.0606], ["S", 0.8341, 0.3333, 0.0007], ["S", 0.8355, 0.3317, 0.1171], ["W", 0.3347, 0.0002, 0.0604], ["S", 0.0008, 0.6671, 0.0026], ["S", 0.9999, 0.6654, 0.1186], ["W", 0.1679, 0.1663, 0.0598], ["S", 0.8346, 0.8328, 0.0017], ["S", 0.8332, 0.8329, 0.1189], ["W", 0.3344, 0.4999, 0.0598], ["S", 0.0012, 0.1654, 0.001], ["S", 0.0015, 0.1675, 0.1181], ["W", 0.5012, 0.8332, 0.0606], ["S", 0.169, 0.5018, 0.0012], ["S", 0.1671, 0.4989, 0.1182], ["W", 0.501, 0.3328, 0.0598], ["S", 0.1681, 0.9993, 0.0017], ["S", 0.1685, 0.0012, 0.1189], ["W", 0.6675, 0.667, 0.0601], ["S", 0.3348, 0.3334, 0.0014], ["S", 0.3349, 0.3338, 0.1183], ["W", 0.8346, 0.9995, 0.06], ["S", 0.5015, 0.6679, 0.0018], ["S", 0.5001, 0.6657, 0.1184], ["W", 0.668, 0.1661, 0.0596], ["S", 0.3348, 0.8332, 0.0022], ["S", 0.3347, 0.8336, 0.1191], ["W", 0.8337, 0.4986, 0.0599], ["S", 0.501, 0.1659, 0.0014], ["S", 0.5029, 0.168, 0.1185], ["W", 0.0011, 0.8342, 0.0606], ["S", 0.668, 0.5005, 0.0014], ["S", 0.6671, 0.5002, 0.118], ["W", 0.0016, 0.3329, 0.0589], ["S", 0.6673, 0.9986, 0.0016], ["S", 0.6681, 0.0006, 0.1186], ["Al", 0.582, 0.3099, 0.8009], ["O", 0.8976, 0.1854, 0.5431], ["O", 0.4644, 0.8488, 0.2919], ["O", 0.5228, 0.8997, 0.4209], ["O", 0.1568, 0.7997, 0.5956], ["O", 0.417, 0.6208, 0.5017], ["Si", 0.5761, 0.0139, 0.7166], ["O", 0.3388, 0.6413, 0.398], ["O", 0.2809, 0.6488, 0.24], ["Al", 0.466, 0.6945, 0.2717], ["O", 0.6732, 0.2743, 0.5526], ["O", 0.8622, 0.0244, 0.6315], ["O", 0.5068, 0.8893, 0.7586], ["O", 0.9716, 0.6084, 0.6699], ["Al", 0.7708, 0.0208, 0.5102], ["O", 0.9231, 0.4365, 0.731], ["O", 0.1643, 0.1545, 0.5156], ["Al", 0.8118, 0.5522, 0.519], ["O", 0.436, 0.5206, 0.8966], ["Al", 0.3589, 0.3115, 0.392], ["Al", 0.0846, 0.7747, 0.4645], ["O", 0.5112, 0.46, 0.3588], ["Al", 0.5384, 0.878, 0.6039], ["Al", 0.6221, 0.6386, 0.3713], ["Al", 0.473, 0.4851, 0.4996], ["O", 0.1626, 0.5263, 0.5725], ["Al", 0.5416, 0.6205, 0.6496], ["Al", 0.987, 0.7211, 0.6225], ["O", 0.6364, 0.0679, 0.3357], ["O", 0.9352, 0.6305, 0.3177], ["O", 0.3429, 0.9931, 0.321], ["O", 0.4655, 0.4204, 0.654], ["Al", 0.281, 0.7826, 0.7824], ["Si", 0.1994, 0.4874, 0.3932], ["O", 0.6373, 0.921, 0.55], ["Al", 0.532, 0.737, 0.7624], ["O", 0.6612, 0.5687, 0.5062], ["O", 0.5886, 0.749, 0.3348], ["Al", 0.9149, 0.4614, 0.3167], ["O", 0.6928, 0.5947, 0.6799], ["O", 0.2054, 0.7924, 0.7234], ["O", 0.2277, 0.8907, 0.8208], ["O", 0.6358, 0.4755, 0.8316], ["O", 0.5784, 0.2063, 0.4061], ["O", 0.3679, 0.4223, 0.5575], ["Al", 0.5525, 0.8863, 0.3517], ["O", 0.2843, 0.1275, 0.4073], ["O", 0.9881, 0.0873, 0.7179], ["Al", 0.5517, 0.0707, 0.4439], ["Al", 0.0768, 0.7347, 0.8483], ["O", 0.9244, 0.3087, 0.6386], ["O", 0.4093, 0.3344, 0.4625], ["Al", 0.3326, 0.567, 0.5623], ["O", 0.6919, 0.3566, 0.6625], ["Al", 0.2465, 0.0685, 0.809], ["O", 0.5809, 0.7019, 0.2265], ["Al", 0.3952, 0.4246, 0.7319], ["Al", 0.7769, 0.6511, 0.8165], ["O", 0.121, 0.4994, 0.3408], ["Al", 0.6916, 0.2414, 0.3579], ["Al", 0.1825, 0.5031, 0.2798], ["O", 0.1679, 0.7089, 0.4981], ["O", 0.9223, 0.5944, 0.5723], ["O", 0.3557, 0.1477, 0.5725], ["Si", 0.6016, 0.4226, 0.6819], ["O", 0.4385, 0.684, 0.6114], ["Al", 0.0209, 0.979, 0.5085], ["O", 0.3021, 0.2279, 0.3246], ["O", 0.532, 0.3996, 0.2508], ["O", 0.1237, 0.1206, 0.8221], ["O", 0.0413, 0.3236, 0.7871], ["O", 0.3438, 0.4999, 0.2857], ["Al", 0.0127, 0.6276, 0.7377], ["O", 0.6014, 0.6914, 0.4336], ["Al", 0.8101, 0.0151, 0.6978], ["O", 0.8792, 0.681, 0.7576], ["O", 0.6227, 0.6853, 0.808], ["O", 0.9169, 0.7232, 0.8561], ["Al", 0.2998, 0.1327, 0.4719], ["O", 0.0657, 0.8979, 0.3571], ["Al", 0.4567, 0.7216, 0.4453], ["Al", 0.0952, 0.1961, 0.7708], ["Si", 0.9605, 0.7336, 0.3634], ["O", 0.8611, 0.4393, 0.4863], ["O", 0.1923, 0.4899, 0.8745], ["Al", 0.8149, 0.7451, 0.7108], ["O", 0.4195, 0.1882, 0.8205], ["Al", 0.5056, 0.1348, 0.5507], ["O", 0.9996, 0.4307, 0.2616], ["O", 0.546, 0.1371, 0.2387], ["O", 0.5356, 0.3758, 0.7391], ["O", 0.4461, 0.9788, 0.5913], ["Al", 0.8603, 0.2907, 0.77], ["Al", 0.8031, 0.2725, 0.5166], ["O", 0.0953, 0.4595, 0.4397], ["Al", 0.6334, 0.3186, 0.2465], ["O", 0.2265, 0.29, 0.7196], ["Al", 0.4987, 0.5173, 0.8376], ["O", 0.7186, 0.1246, 0.4748], ["O", 0.1444, 0.9491, 0.477], ["O", 0.1338, 0.2037, 0.6192], ["O", 0.8623, 0.3791, 0.3786], ["O", 0.3433, 0.6628, 0.7914], ["O", 0.7322, 0.8427, 0.7254], ["Al", 0.9703, 0.2064, 0.6057], ["Al", 0.28, 0.9735, 0.7091], ["O", 0.7223, 0.2828, 0.8015], ["O", 0.9277, 0.8266, 0.6564], ["O", 0.2358, 0.3657, 0.3922], ["O", 0.2078, 0.054, 0.7425], ["Al", 0.8738, 0.4156, 0.6666], ["O", 0.7871, 0.4174, 0.2089], ["O", 0.7504, 0.1218, 0.7312], ["O", 0.6895, 0.7548, 0.6136], ["Al", 0.7677, 0.7354, 0.4604], ["Al", 0.1537, 0.1306, 0.684], ["Al", 0.2589, 0.2412, 0.5703], ["O", 0.9545, 0.901, 0.5676], ["Al", 0.4865, 0.0214, 0.2872], ["O", 0.9092, 0.7182, 0.4862], ["Al", 0.285, 0.9768, 0.6017], ["Al", 0.9575, 0.484, 0.4285], ["O", 0.4347, 0.0783, 0.4897], ["O", 0.849, 0.9272, 0.4808], ["O", 0.2213, 0.0207, 0.6542], ["O", 0.6109, 0.9515, 0.6656], ["O", 0.139, 0.6772, 0.8983], ["Al", 0.2071, 0.4864, 0.8077], ["O", 0.3492, 0.4393, 0.7969], ["O", 0.7302, 0.3433, 0.3033], ["O", 0.8063, 0.7043, 0.3903], ["O", 0.0216, 0.6696, 0.4093], ["Al", 0.1111, 0.6436, 0.5562], ["O", 0.0956, 0.6294, 0.798], ["Al", 0.4202, 0.3891, 0.297], ["O", 0.4645, 0.0641, 0.7077], ["O", 0.4697, 0.6081, 0.7127], ["Si", 0.8486, 0.876, 0.6125], ["Al", 0.2396, 0.05, 0.3468], ["H", 0.8053, 0.5088, 0.1988], ["H", 0.2626, 0.7256, 0.2382], ["H", 0.5829, 0.6153, 0.2226], ["H", 0.9418, 0.4239, 0.232], ["H", 0.2806, 0.5015, 0.8907], ["H", 0.1056, 0.6767, 0.9318], ["H", 0.4392, 0.4629, 0.9231], ["H", 0.1701, 0.5669, 0.8881]]}, "structure_after_r2scan": {"lattice_angstrom": [[10.97, 0.0, 0.0], [-5.485, 9.5, 0.0], [0.0, 0.0, 26.698]], "sites_fractional": [["W", 0.144, 0.6508, 0.0617], ["S", 0.8097, 0.3168, 0.0016], ["S", 0.8101, 0.315, 0.1189], ["W", 0.3102, 0.9845, 0.0615], ["S", 0.9765, 0.6508, 0.0033], ["S", 0.976, 0.6501, 0.1199], ["W", 0.1434, 0.1505, 0.0611], ["S", 0.8099, 0.8172, 0.0026], ["S", 0.8101, 0.8176, 0.1204], ["W", 0.31, 0.4837, 0.0613], ["S", 0.9766, 0.1495, 0.0021], ["S", 0.9768, 0.151, 0.1197], ["W", 0.477, 0.8178, 0.0619], ["S", 0.1442, 0.4849, 0.0025], ["S", 0.1424, 0.4826, 0.12], ["W", 0.4765, 0.3172, 0.0611], ["S", 0.1435, 0.9837, 0.0024], ["S", 0.1434, 0.9845, 0.1203], ["W", 0.6437, 0.6509, 0.0616], ["S", 0.3099, 0.3172, 0.0024], ["S", 0.3101, 0.3171, 0.1201], ["W", 0.8098, 0.9837, 0.0613], ["S", 0.4773, 0.6517, 0.0033], ["S", 0.4761, 0.6499, 0.1202], ["W", 0.6432, 0.1501, 0.0607], ["S", 0.3109, 0.818, 0.0031], ["S", 0.3102, 0.818, 0.1206], ["W", 0.8094, 0.4824, 0.0611], ["S", 0.4759, 0.1505, 0.0022], ["S", 0.4776, 0.1514, 0.1199], ["W", 0.9767, 0.8181, 0.0614], ["S", 0.6431, 0.4842, 0.0024], ["S", 0.6433, 0.4835, 0.1199], ["W", 0.9765, 0.3166, 0.0604], ["S", 0.643, 0.9829, 0.0024], ["S", 0.6438, 0.9849, 0.1203], ["Al", 0.5857, 0.3105, 0.8007], ["O", 0.9033, 0.1886, 0.5425], ["O", 0.4771, 0.8574, 0.2905], ["O", 0.5276, 0.9038, 0.4202], ["O", 0.1631, 0.8023, 0.5962], ["O", 0.4248, 0.6254, 0.5013], ["Si", 0.5808, 0.0149, 0.7162], ["O", 0.3478, 0.642, 0.3975], ["O", 0.2921, 0.6537, 0.2395], ["Al", 0.4748, 0.7002, 0.2712], ["O", 0.6795, 0.2768, 0.5523], ["O", 0.8669, 0.0263, 0.6309], ["O", 0.5141, 0.891, 0.7582], ["O", 0.975, 0.6088, 0.6697], ["Al", 0.7768, 0.0241, 0.5092], ["O", 0.9253, 0.4369, 0.7307], ["O", 0.1721, 0.1614, 0.5152], ["Al", 0.8185, 0.5565, 0.5184], ["O", 0.4336, 0.5215, 0.8939], ["Al", 0.3651, 0.315, 0.3916], ["Al", 0.0928, 0.7807, 0.4645], ["O", 0.5172, 0.4655, 0.3595], ["Al", 0.5442, 0.8824, 0.6031], ["Al", 0.6304, 0.6444, 0.3711], ["Al", 0.4808, 0.4898, 0.4993], ["O", 0.1702, 0.5308, 0.5722], ["Al", 0.5475, 0.6238, 0.6488], ["Al", 0.9931, 0.7225, 0.6226], ["O", 0.6469, 0.0746, 0.3361], ["O", 0.9446, 0.634, 0.318], ["O", 0.3566, 0.0001, 0.3226], ["O", 0.4688, 0.4218, 0.654], ["Al", 0.2741, 0.7789, 0.7833], ["Si", 0.2064, 0.4897, 0.393], ["O", 0.645, 0.9246, 0.5497], ["Al", 0.5318, 0.7369, 0.7617], ["O", 0.6683, 0.5724, 0.5056], ["O", 0.5967, 0.7549, 0.335], ["Al", 0.9261, 0.4655, 0.3169], ["O", 0.6969, 0.596, 0.679], ["O", 0.2059, 0.7939, 0.7238], ["O", 0.2281, 0.8908, 0.822], ["O", 0.6395, 0.477, 0.8307], ["O", 0.5873, 0.2145, 0.4061], ["O", 0.3763, 0.4272, 0.5574], ["Al", 0.5624, 0.8928, 0.3507], ["O", 0.2912, 0.1316, 0.4072], ["O", 0.9928, 0.0893, 0.717], ["Al", 0.5579, 0.076, 0.4428], ["Al", 0.0736, 0.7359, 0.8489], ["O", 0.9287, 0.3095, 0.6385], ["O", 0.4158, 0.3388, 0.4624], ["Al", 0.3398, 0.5713, 0.5615], ["O", 0.696, 0.358, 0.6619], ["Al", 0.2487, 0.0693, 0.8095], ["O", 0.5929, 0.7052, 0.2281], ["Al", 0.3996, 0.4265, 0.7306], ["Al", 0.7776, 0.6532, 0.8152], ["O", 0.1284, 0.5036, 0.3407], ["Al", 0.7013, 0.2478, 0.3582], ["Al", 0.1914, 0.5097, 0.2794], ["O", 0.1776, 0.7169, 0.4984], ["O", 0.9292, 0.5988, 0.5718], ["O", 0.3618, 0.1513, 0.5724], ["Si", 0.6056, 0.4239, 0.6814], ["O", 0.4456, 0.6887, 0.6108], ["Al", 0.0287, 0.9865, 0.5076], ["O", 0.3112, 0.2329, 0.3244], ["O", 0.5439, 0.4091, 0.2523], ["O", 0.1286, 0.1248, 0.8222], ["O", 0.0461, 0.3249, 0.786], ["O", 0.3516, 0.5058, 0.2867], ["Al", 0.0128, 0.6277, 0.7375], ["O", 0.6105, 0.6978, 0.4335], ["Al", 0.815, 0.0172, 0.6972], ["O", 0.8798, 0.681, 0.7565], ["O", 0.6243, 0.6857, 0.8063], ["O", 0.9156, 0.7285, 0.8554], ["Al", 0.3072, 0.1382, 0.4716], ["O", 0.0758, 0.9026, 0.3565], ["Al", 0.4645, 0.7261, 0.4447], ["Al", 0.1, 0.1967, 0.7699], ["Si", 0.9697, 0.7384, 0.3631], ["O", 0.8695, 0.4442, 0.4862], ["O", 0.191, 0.4901, 0.8736], ["Al", 0.819, 0.7471, 0.7094], ["O", 0.4227, 0.188, 0.8193], ["Al", 0.5116, 0.138, 0.5502], ["O", 0.0097, 0.4374, 0.2613], ["O", 0.5581, 0.1479, 0.2393], ["O", 0.5398, 0.3775, 0.7387], ["O", 0.4512, 0.9813, 0.5904], ["Al", 0.8648, 0.2917, 0.7698], ["Al", 0.8094, 0.2763, 0.5161], ["O", 0.1046, 0.4658, 0.4399], ["Al", 0.6459, 0.3292, 0.247], ["O", 0.2317, 0.2907, 0.7188], ["Al", 0.5022, 0.5179, 0.8368], ["O", 0.7238, 0.1283, 0.4744], ["O", 0.1514, 0.9547, 0.4768], ["O", 0.1388, 0.2062, 0.6187], ["O", 0.8724, 0.3825, 0.3791], ["O", 0.3407, 0.6621, 0.7896], ["O", 0.7371, 0.8444, 0.7231], ["Al", 0.975, 0.2082, 0.6051], ["Al", 0.2838, 0.9753, 0.7095], ["O", 0.7262, 0.2833, 0.801], ["O", 0.9334, 0.8285, 0.6553], ["O", 0.2381, 0.3645, 0.3921], ["O", 0.2097, 0.0538, 0.7429], ["Al", 0.8776, 0.4162, 0.6664], ["O", 0.8001, 0.4344, 0.2106], ["O", 0.7551, 0.1235, 0.7306], ["O", 0.6965, 0.7546, 0.6121], ["Al", 0.7765, 0.7408, 0.4599], ["Al", 0.1577, 0.1321, 0.683], ["Al", 0.266, 0.2461, 0.5701], ["O", 0.962, 0.9084, 0.5666], ["Al", 0.4978, 0.0294, 0.2868], ["O", 0.9168, 0.7223, 0.4859], ["Al", 0.2908, 0.98, 0.6015], ["Al", 0.9668, 0.4896, 0.4284], ["O", 0.4413, 0.0832, 0.4891], ["O", 0.8567, 0.9325, 0.48], ["O", 0.2273, 0.0245, 0.6541], ["O", 0.6154, 0.9542, 0.6647], ["O", 0.1283, 0.6694, 0.8982], ["Al", 0.2115, 0.4844, 0.8074], ["O", 0.3537, 0.441, 0.796], ["O", 0.7406, 0.35, 0.304], ["O", 0.8152, 0.7099, 0.3899], ["O", 0.0301, 0.6748, 0.4095], ["Al", 0.1182, 0.6478, 0.5559], ["O", 0.0915, 0.6315, 0.7982], ["Al", 0.4282, 0.3953, 0.2971], ["O", 0.4684, 0.0646, 0.7078], ["O", 0.4732, 0.6099, 0.7117], ["Si", 0.8546, 0.8788, 0.6114], ["Al", 0.2495, 0.0551, 0.3466], ["H", 0.8174, 0.5279, 0.2042], ["H", 0.2728, 0.7281, 0.2322], ["H", 0.5933, 0.6179, 0.2239], ["H", 0.9528, 0.4338, 0.2317], ["H", 0.2776, 0.5023, 0.891], ["H", 0.0882, 0.6605, 0.9311], ["H", 0.4826, 0.546, 0.9255], ["H", 0.1632, 0.5638, 0.8873]]}, "definitions": "The barrier for holes is the channel's valence edge less the insulator's, and that for electrons is the insulator's conduction edge less the channel's. By our own rule, the glass's valence edge passes over one filled level for every 20 anions, which in oxides usually puts it 0.2 to 0.7 eV under the highest, and with nitrogen can put it further. Its conduction edge passes over up to as many empty levels that are spread over fewer than ten atoms.", "run_times": ["r²SCAN and HSE06 on the channel in our DFT code, 2 runs (3 to 12 atoms): 22 to 28 s each on 16 vCPUs (AMD EPYC, Intel Xeon).", "melt, quench and vibrations of the glass with PET-MAD, 6 runs (125 atoms): 2,697 to 4,099 s each on 4 vCPUs (AMD EPYC).", "r²SCAN relaxation of the glass in our DFT code, 6 runs (125 atoms): 99 to 333 s each on 16 vCPUs (AMD EPYC, Intel Xeon).", "levels of the glass in our DFT code, once with HSE06 and twice with dielectric-dependent PBE0, 6 runs (125 atoms): 133 to 356 s each on 16 vCPUs (AMD EPYC, Intel Xeon).", "melt and quench of the film with PET-MAD, 16 runs (147 atoms): 881 to 2,013 s each on 4 vCPUs (Intel Xeon).", "relaxation of the sheet on the film with PET-MAD and D3, 16 runs (183 atoms): 630 to 2,398 s each on 4 vCPUs (AMD EPYC).", "r²SCAN+rVV10 relaxation of the stack in our DFT code, 16 runs (183 atoms): 53 to 1,229 s each on 16 vCPUs (AMD EPYC, Intel Xeon)."]}